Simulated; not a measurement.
{"formula": "KLiPO3F·H2O", "space_group": "P2_1/c", "property": "refractive index and optical absorption", "method": {"name": "r²SCAN by independent particles, moved to HSE06's gap, without excitons, local fields, phonons or spin–orbit coupling", "program": "dft", "known_error": "In our tests on 54 crystals with direct gaps over 1.2 eV, it missed the refractive index measured below the gap by 3% on average, while Abbe numbers were about a quarter too high, and absorption near the edge was often only half the measured."}, "notes": ["The onsets share the error of HSE06's gap. In our tests on 19 crystals other than halides to which it gave over 6 eV, HSE06 missed the measured gap, mostly an edge of absorption, by 0.65 eV on average, and was usually too narrow.", "The remaining notes are on the crystal's structure and ground state.", "The gap in r²SCAN is typically 20 to 30% too narrow, by our tests."], "values": {"refractive_index_at_long_wavelengths": 1.48, "electronic_permittivity": 2.19, "refractive_index_at_589_nm": 1.49, "refractive_index_at_589_nm_by_polarisation": {"along b": 1.48, "at 6° from a": 1.48, "nearly perpendicular to the ab plane": 1.5}, "birefringence_at_long_wavelengths": 0.013, "birefringence_at_589_nm": 0.014, "abbe_number": 87, "onset_of_direct_absorption_at_1_per_μm_eV": 7.98, "onset_above_band_gap_eV": 0.98, "onset_of_direct_absorption_at_10_per_μm_eV": 8.94, "direct_absorption_at_589_nm_per_μm": 0, "efficiency_of_an_ideal_solar_cell_0.5_μm_thick_by_direct_absorption_percent": 0.0}, "structure": {"cell": {"a": 5.392, "b": 7.406, "c": 12.427, "beta": 108.9}, "sites": [["K", "4e", 0.1637, 0.2232, 0.3436], ["Li", "4e", 0.3193, 0.0406, 0.6371], ["H", "4e", 0.3607, 0.5945, 0.6586], ["H", "4e", 0.456, 0.1038, 0.1581], ["P", "4e", 0.2418, 0.727, 0.9492], ["O", "4e", 0.019, 0.6245, 0.8671], ["O", "4e", 0.2694, 0.704, 0.0739], ["O", "4e", 0.4452, 0.005, 0.209], ["O", "4e", 0.5008, 0.7118, 0.9265], ["F", "4e", 0.1633, 0.5647, 0.4241]], "relaxed_in": "r²SCAN", "starting_structure": "a calculated one from the Materials Project"}, "ground_state": {"method": "r²SCAN", "program": "dft", "energy_above_hull_meV_per_atom": 36, "magnetic_order": "none"}, "notes_on_the_results": {"notes": ["Every transition is moved up by 1.16 eV, which makes the least direct gap 7.00 eV, as in HSE06. That is also its band gap.", "The transition across r²SCAN's least direct gap, at Γ, is forbidden or nearly so: its Kane energy 2|p|²/m is under 0.01 eV. The first transition at that point whose mean Kane energy is 1 eV or more lies 1.01 eV higher.", "Direct absorption that is under 1 per μm, but can still matter in a thick piece, begins at the least direct gap of 7.00 eV.", "Some polarisation reaches 1 per μm at 7.85 eV, and at 8.15 eV all of them do, a spread of 0.30 eV. The first polarisation lies at 9° from a and the last along b, 90° apart.", "Up to 14 eV, the mean ε₂, smoothed, has a peak of 2.3 at 11.0 eV."]}, "run_times": {"this_property": ["HSE06 single point with band energies (40 atoms, 18 k-points, bands at 7 k-points): 39 s on 16 vCPUs (AMD EPYC).", "r²SCAN single point with independent-particle optics, 2 runs (40 atoms, 36 k-points): 18 s (1 k-point for the optics, 76 empty bands) and 3.8 min (114 empty bands) on 16 vCPUs (AMD EPYC).", "Together these used 75 vCPU-minutes."]}}